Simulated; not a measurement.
{"formula": "LaRhPtGa2", "space_group": "P4/nmm", "property": "Bader charges", "method": {"name": "r²SCAN, with Bader's analysis of the density", "program": "our DFT code", "known_error": "In our tests on over 100 crystals, our DFT code's and VASP's mean charges of an element differed by 0.01 e in the median, and by about 0.3 e at most, in perchlorates, where our DFT code's match a calculation with all the electrons."}, "notes": ["Sites are numbered by element in the order of the structure's list, and are given only where an element's atoms differ by 0.05 e or more.", "A Bader charge is not an oxidation state: in a salt it's usually smaller, and in an alloy it also counts how the atoms share the space.", "Our own script averages the atoms' charges, and gives any maximum of the density on a bond between two like atoms of a non-metal or metalloid to those atoms.", "Electrons between the atoms, as in an electride, count as an atom's unless the density has a maximum there.", "The values leave out spin–orbit coupling."], "values": {"mean_charges_e": {"La": 1.63, "Rh": -1.18, "Pt": -1.02, "Ga": 0.28}, "charges_of_unlike_sites_e": {"Ga1": 0.21, "Ga2": 0.35}, "mean_basin_volumes_Å3": {"La": 21.2, "Rh": 22.6, "Pt": 22.4, "Ga": 14.8}}, "structure": {"origin_choice": 2, "cell": {"a": 4.329, "c": 10.24}, "sites": [["La", "2c", 0.25, 0.25, 0.2498], ["Rh", "2c", 0.25, 0.25, 0.6256], ["Pt", "2a", 0.75, 0.25, 0], ["Ga", "2b", 0.75, 0.25, 0.5], ["Ga", "2c", 0.25, 0.25, 0.8693]], "relaxed_in": "r²SCAN", "starting_structure": "a calculated one from the Open Quantum Materials Database"}, "ground_state": {"method": "r²SCAN", "program": "our DFT code", "energy_above_hull_meV_per_atom": 92, "magnetic_order": "none"}, "notes_on_the_results": {"notes": ["The remaining notes are on the crystal's structure and ground state.", "The crystal lies 92 meV per atom above another structure of this formula, one from OQMD in space group P4/nmm too but with its atoms arranged differently."]}, "run_times": {"this_property": ["Our DFT code, r²SCAN single point with Bader charges (10 atoms, 486 k-points): 68 s on 4 vCPUs (Intel Xeon)."]}}